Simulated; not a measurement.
{"step": "Al• + H₂ → Al–H + H", "site": "a dangling bond on Al, backed by three N", "place": "0.7 Å into the Al₀.₂₅Ga₀.₇₅N from interface 1, the metal face, (0001), of Al₀.₂₅Ga₀.₇₅N under Si₃N₄", "stack": "Si₃N₄ on the polar faces of Al₀.₂₅Ga₀.₇₅N", "series": ["a molecule that passivates one dangling bond and frees an H atom (at H159, a dangling bond on Al, backed by three N) in a stack of Si₃N₄ on the polar faces of Al₀.₂₅Ga₀.₇₅N, by the molecule", "the step X• + H₂ → X–H + H (X is the site's own atom), at the dangling bonds in a stack of Si₃N₄ on the polar faces of Al₀.₂₅Ga₀.₇₅N", "X• + H₂ → X–H + H (X is the site's own atom), at the dangling bond that H159 leaves in a stack of Si₃N₄ on the polar faces of Al₀.₂₅Ga₀.₇₅N, and in stacks of the same bonding, by the channel's share of Al"], "model": "The clean cell has 292 atoms and is 11.5 × 11.5 Å in the plane. It repeats 12 Å of Al₀.₂₅Ga₀.₇₅N and 11 Å of amorphous Si₃N₄, with no vacuum. In the plane the Al₀.₂₅Ga₀.₇₅N has r²SCAN's lattice constant of GaN (a = 3.184 Å). About a quarter of each plane's cations are Al, at random, but its band edges are an ordered alloy's. The film is one small network of about 3.0 g/cm³, which stands in for the glass. 10% of its atoms are H, which its band edges and permittivity leave out. Interface 1 has ten Ga–N and three Al–N bonds to the film. Interface 2 has seven N–Si bonds to the film, with three threefold N atoms left unbonded to it. Both faces' bonding was chosen by counting electrons, to fill every bond and to offset the crystal's polarisation. In r²SCAN the highest filled level, which lies mostly on N in the film, is 0.5 eV over the channel's valence edge. The cell has one twofold N atom, five fourfold N atoms and one fivefold Si atom. The cell has the bonds of a model of Si₃N₄ on the polar faces of GaN. That is one of 48 networks that were annealed by switching bonds under a model of springs, with 21 H atoms on chosen sorts of site. The learned potential PET-MAD relaxed the lowest, and r²SCAN chose among eight for a low energy, a clean gap, a small field in the channel and a usual density. The cell was aged until 47 anneals and pushes with PET-MAD proposed nothing that r²SCAN put 0.01 eV lower. r²SCAN then relaxed its atoms and its period. A real interface has many local structures, and this is only one.", "method": "Plane-wave PAW DFT in our DFT code, with waves that fade out about a cutoff of 510 eV and end at 561, the one k-point (¼, ¼, ¼) and 0.01 eV of Gaussian smearing. A model of springs sketched routes for this step, with its possible partners and the sides from which they meet. A learned potential followed those, and proposed 2 routes. The meta-GGA r²SCAN took a single point at each one's top, and relaxed the ends of each, with all atoms free in a fixed lattice. It ran a climbing-image nudged elastic band of five inner images on 2 of them, and the one with about the lowest top is given, with a preference for the named bonds and for low ends. The screened hybrid HSE06 then relaxed that route's ends and band again. The values in the double range-separated hybrid HISS and the long-range corrected hybrid LC-ωPBE are single points on HSE06's structures. The values in r²SCAN+rVV10 and the GGA RPBE are single points on r²SCAN's structures. The periodic images of each stage's fitted dipole are removed by this study's own model of layered dielectrics. Every functional's start, top and end were solved with a search for lower electronic states. This is one step at one site of one model, and another mechanism can be lower. The energies have no vibrations, tunnelling or temperature.", "known_errors": "Against 10 measured activation energies of H₂'s reaction with dangling bonds and of the H's loss, with zero-point terms, HSE06 was 0.35 eV off on average (16% of their size). That missed our marks, but beat predicting no change between like cases. The others' mean misses were: HISS 0.36 eV (17%), r²SCAN 0.39 eV (18%). At the Si and Ge of a channel, its barriers counted from H₂ in the gas were on average 0.33 eV too low (21%), and its energies to free an H atom 0.48 eV too high (18%). Some of the measured barriers count from H₂ dissolved in the oxide, which could move that first error by 0.1 eV (6%) either way. Those are all in Si, SiGe, SiC or SiO₂, and no other material's, passivant's or step's energy was checked. In 162 cases drawn at random, a wider search from another seed found a top over 0.1 eV lower in r²SCAN for 11, by up to 1.05 eV (65% of its barrier). In 124 cases, VASP's r²SCAN barrier on the same structures differed by 0.01 eV on average (0.9%). A site alone was relaxed once from the clean stack's structure, with no search for lower forms. ", "notes": ["In HSE06 and r²SCAN the start's H₂ is stretched, so it is bound to the site and not free.", "In HSE06 and r²SCAN the H that is given off ends bonded to N253, and not as a free atom."], "conventions": "The reaction energy is the end's less the start's. Each is this route's own local minimum, with the reactants or the products side by side, and their lowest form can lie well under it. Atoms keep their numbers in the clean stack, but for added ones and the site's own H, which follow those, and z runs across the layers. Each near atom is given in one periodic image, so a bond may cross the cell's edge. An IAO charge is an atom's charge in our DFT code's intrinsic atomic orbitals.", "bonds_in_HSE06": {"broken": ["H293–H294"], "formed": ["N253–H294"]}, "barrier_eV": {"HSE06": 0.55, "HISS": 0.49, "LC-ωPBE": 0.48, "r²SCAN": 0.5, "r²SCAN+rVV10": 0.51, "RPBE": 0.57}, "reverse_barrier_eV": {"HSE06": 1.34, "HISS": 1.37, "LC-ωPBE": 1.27, "r²SCAN": 1.22, "r²SCAN+rVV10": 1.22, "RPBE": 1.27}, "reaction_energy_eV": {"HSE06": -0.8, "HISS": -0.88, "LC-ωPBE": -0.79, "r²SCAN": -0.72, "r²SCAN+rVV10": -0.71, "RPBE": -0.69}, "eV over the neutral dangling bond alone and H₂ in the gas": {"start": {"HSE06": 0.58, "HISS": 0.55, "LC-ωPBE": 0.61, "r²SCAN": 0.51, "r²SCAN+rVV10": 0.41, "RPBE": 0.92}, "top": {"HSE06": 1.13, "HISS": 1.05, "LC-ωPBE": 1.1, "r²SCAN": 1.01, "r²SCAN+rVV10": 0.91, "RPBE": 1.5}, "end": {"HSE06": -0.21, "HISS": -0.33, "LC-ωPBE": -0.17, "r²SCAN": -0.21, "r²SCAN+rVV10": -0.3, "RPBE": 0.23}}, "eV over the neutral passivated site alone and a free H atom": {"start": {"HSE06": -0.35, "HISS": -0.23, "LC-ωPBE": -0.16, "r²SCAN": -0.51, "r²SCAN+rVV10": -0.59, "RPBE": -0.32}, "top": {"HSE06": 0.2, "HISS": 0.26, "LC-ωPBE": 0.32, "r²SCAN": -0.01, "r²SCAN+rVV10": -0.08, "RPBE": 0.26}, "end": {"HSE06": -1.14, "HISS": -1.11, "LC-ωPBE": -0.95, "r²SCAN": -1.23, "r²SCAN+rVV10": -1.3, "RPBE": -1.01}}, "reaction_energy_between_the_separated_parts_eV": {"HSE06": 0.93, "HISS": 0.79, "LC-ωPBE": 0.78, "r²SCAN": 1.02, "r²SCAN+rVV10": 1.0, "RPBE": 1.24}, "agreement_of_the_functionals": {"spread_of_the_barrier": "0.09 eV, or 16% of HSE06's barrier", "all_give_the_reaction_energy_one_sign": true}, "paths": {"HSE06": {"distance_along_it_angstrom": [0.0, 0.84, 1.69, 2.22, 2.9, 3.53, 4.14], "uncorrected_energy_eV": [0.0, 0.47, 0.54, 0.55, 0.44, -0.4, -0.79], "lengths_angstrom": {"Al136–H293": [1.75, 1.61, 1.59, 1.59, 1.59, 1.59, 1.59], "N253–H294": [4.08, 3.37, 2.74, 2.32, 1.74, 1.07, 1.03], "H293–H294": [0.95, 2.01, 2.8, 3.23, 3.76, 4.19, 4.41]}}, "r²SCAN": {"distance_along_it_angstrom": [0.0, 0.55, 1.29, 1.92, 2.69, 3.35, 4.04], "uncorrected_energy_eV": [0.0, 0.29, 0.47, 0.5, 0.42, -0.18, -0.72], "lengths_angstrom": {"Al136–H293": [1.77, 1.64, 1.59, 1.59, 1.59, 1.59, 1.59], "N253–H294": [4.02, 3.64, 2.99, 2.49, 1.88, 1.13, 1.03], "H293–H294": [0.92, 1.64, 2.47, 2.99, 3.64, 4.14, 4.4]}}}, "hydrogen's_vibrations_in_r²SCAN": {"moving_atoms_with_all_others_held": ["H293", "H294"], "harmonic_modes_per_cm": {"start": [365, 558, 783, 815, 1383, 2004], "top": ["113i", 672, 720, 817, 1129, 1909], "end": [648, 726, 925, 1080, 1916, 3210], "H₂ in the gas": [4437]}, "zero_point_energy_to_add_eV": {"barrier": {"H": -0.041, "D": -0.029}, "top_over_H₂_in_the_gas": {"H": 0.05, "D": 0.04}, "reverse_barrier": {"H": -0.202, "D": -0.143}, "reaction_energy": {"H": 0.161, "D": 0.114}}}, "rates": {"about": "Estimates as (kT/h) exp(−barrier/kT), with any zero-point term above, and with no entropy or tunnelling. They are for atoms that already lie as at that end, so the supply of a reactant isn't in them. A barrier under 0.15 eV has none, nor has a path with no top between its ends, or an end that is held or that lies over a dip. The isotope ratio is from the harmonic partition functions of the modes above. An error of 0.1 eV is a factor of 18 at 125 °C, and of 6 at 400 °C.", "forward at 125 °C": {"log10_per_second": {"HSE06": 6.5, "HISS": 7.2, "LC-ωPBE": 7.4, "r²SCAN": 7.1, "r²SCAN+rVV10": 7.0, "RPBE": 6.2}, "spread_in_decades": 1.2, "rate_over_that_with_D_for_every_moving_H": 1.7}, "forward at 400 °C": {"log10_per_second": {"HSE06": 9.3, "HISS": 9.8, "LC-ωPBE": 9.9, "r²SCAN": 9.7, "r²SCAN+rVV10": 9.6, "RPBE": 9.2}, "spread_in_decades": 0.7, "rate_over_that_with_D_for_every_moving_H": 1.5}, "reverse at 125 °C": {"log10_per_second": {"HSE06": -1.5, "HISS": -1.9, "LC-ωPBE": -0.6, "r²SCAN": 0.0, "r²SCAN+rVV10": 0.0, "RPBE": -0.6}, "spread_in_decades": 1.9, "rate_over_that_with_D_for_every_moving_H": 5.6}, "reverse at 400 °C": {"log10_per_second": {"HSE06": 4.6, "HISS": 4.4, "LC-ωPBE": 5.2, "r²SCAN": 5.5, "r²SCAN+rVV10": 5.5, "RPBE": 5.2}, "spread_in_decades": 1.1, "rate_over_that_with_D_for_every_moving_H": 2.8}}, "electrons_in_HSE06": {"gap of Al₀.₂₅Ga₀.₇₅N, eV": 3.72, "start": {"iao_charges": {"H293": -0.06, "H294": -0.07, "Al136": 0.93}, "hirshfeld_spins": {"Al136": 0.19, "H294": 0.19, "H293": 0.13, "Ga142": 0.06}, "localised orbitals over the valence edge of Al₀.₂₅Ga₀.₇₅N": [{"eV": 2.26, "spin": "up", "filling": 1.0, "largest_shares": {"H294": 0.27, "H293": 0.21, "Al136": 0.1, "H186": 0.06}}, {"eV": 4.18, "spin": "down", "filling": 0.0, "largest_shares": {"H294": 0.19, "H293": 0.13, "Al136": 0.07, "N135": 0.05}}]}, "top": {"iao_charges": {"H293": -0.26, "H294": 0.04, "Al136": 0.92}, "hirshfeld_spins": {"N135": 0.35, "H294": 0.26, "Ga150": 0.1, "N155": 0.07}, "localised orbitals over the valence edge of Al₀.₂₅Ga₀.₇₅N": [{"eV": 2.73, "spin": "down", "filling": 0.0, "largest_shares": {"H294": 0.3, "N135": 0.29, "Ga150": 0.07, "N155": 0.06}}]}, "end": {"iao_charges": {"H293": -0.26, "H294": 0.31, "Al136": 0.91}, "hirshfeld_spins": {"Ga150": 0.37, "N135": 0.12, "N155": 0.08}, "localised orbitals over the valence edge of Al₀.₂₅Ga₀.₇₅N": [{"eV": 3.21, "spin": "up", "filling": 1.0, "largest_shares": {"Ga150": 0.33, "N135": 0.12, "N155": 0.08, "H294": 0.06}}]}}, "ends_in_HSE06": {"start": [{"atom": "H293", "bonds_angstrom": {"H294": 0.948, "Al136": 1.749}, "bond_angles_degrees": [101.2]}, {"atom": "H294", "bonds_angstrom": {"H293": 0.948}}, {"atom": "Al136", "bonds_angstrom": {"H293": 1.749, "N129": 1.89, "N121": 1.894, "N122": 1.897}, "bond_angles_degrees": [95.2, 95.7, 111.9, 113.7, 115.8, 123.0]}], "end": [{"atom": "H293", "bonds_angstrom": {"Al136": 1.59}}, {"atom": "H294", "bonds_angstrom": {"N253": 1.025}}, {"atom": "Al136", "bonds_angstrom": {"H293": 1.59, "N129": 1.895, "N121": 1.921, "N122": 1.928}, "bond_angles_degrees": [105.0, 106.6, 109.8, 110.2, 110.4, 114.6]}]}, "near_atoms_in_HSE06_angstrom": {"start": {"H294": [1.06, 1.68, 0.23], "Ga150": [-0.84, 0.97, -1.08], "N135": [0.54, -0.32, -1.69], "H156": [-0.73, 0.94, 1.52], "N253": [-0.03, -2.23, 0.64], "N155": [-1.46, 1.44, 0.98], "Ga149": [0.08, -2.15, -1.26], "Ga142": [2.36, 0.09, -0.96], "N242": [0.64, 0.6, 2.7], "N240": [3.04, -0.22, 0.98], "H293": [1.24, 2.6, 0.36], "N129": [-0.38, 2.73, -1.8], "Si198": [-1.63, -2.63, 1.15], "Si229": [2.34, 0.55, 2.26], "Al136": [1.39, 3.16, -1.29], "Si211": [1.24, -3.2, 1.26], "N121": [2.72, 1.89, -1.78], "N262": [-1.56, -2.19, 2.86], "Si194": [0.9, 2.22, 3.3], "N291": [2.52, 2.23, 2.52], "N275": [1.06, -3.25, 3.01], "H186": [1.47, 4.08, 1.45], "Ga114": [-0.37, 2.66, -3.75], "Al106": [2.75, 1.88, -3.7], "N185": [1.57, 4.82, 2.15], "N122": [1.85, 4.94, -1.74], "N91": [1.44, 3.13, -4.32]}, "top, those over 0.1 Å from the start": {"H294": [0.0, 0.0, 0.0], "N135": [0.66, -0.41, -1.76], "H156": [-0.77, 1.03, 1.56], "N155": [-1.52, 1.54, 1.06], "Ga142": [2.45, 0.05, -1.0], "H293": [1.28, 2.94, 0.38], "Al136": [1.39, 3.11, -1.2]}, "end, those over 0.1 Å from the start": {"H294": [0.17, -1.22, 0.91], "Ga150": [-0.76, 0.89, -1.05], "N135": [0.65, -0.41, -1.8], "H156": [-0.78, 1.04, 1.56], "N155": [-1.56, 1.57, 1.16], "Ga149": [0.11, -2.18, -1.38], "Ga142": [2.41, 0.06, -1.04], "H293": [1.31, 3.01, 0.38]}}, "other_routes_in_r²SCAN": ["Its top lies 0.07 eV under the given one's, and in it H293–H294 doesn't change as named."], "run_times": ["r²SCAN relaxation in our DFT code (292 atoms): 58 s on 16 vCPUs (AMD EPYC).", "r²SCAN single point with a search for lower states in our DFT code, 5 runs (291 to 293 atoms): 137 to 289 s each on 16 vCPUs (AMD EPYC, Intel Xeon).", "sketches of the reaction's routes from a model of springs: 4 s on 2 vCPUs (AMD EPYC).", "searches for saddles and their ends with a learned potential, and not DFT (293 atoms): 22 s on one shared H100.", "r²SCAN single point in our DFT code, 2 runs (293 atoms): 79 to 177 s each on 16 vCPUs (AMD EPYC, Intel Xeon).", "r²SCAN relaxation of a reaction's end in our DFT code, 5 runs (291 to 293 atoms): 154 to 595 s each on 16 vCPUs (AMD EPYC, Intel Xeon).", "r²SCAN elastic band in our DFT code, 2 runs (293 atoms): 1,465 to 1,478 s each on 32 vCPUs (Intel Xeon).", "HSE06 relaxation in our DFT code (292 atoms): 342 s on 16 vCPUs (AMD EPYC).", "HSE06 single point with a search for lower states in our DFT code, 5 runs (291 to 293 atoms): 36 to 38 s each on one H200.", "HSE06 relaxation of a reaction's end in our DFT code, 3 runs (291 to 293 atoms): 23 to 30 s each on one H200.", "HSE06 elastic band in our DFT code (293 atoms): 223 s on one H200.", "HISS single point with a search for lower states in our DFT code, 5 runs (291 to 293 atoms): 47 to 67 s each on one H200.", "RPBE single point with a search for lower states in our DFT code, 5 runs (291 to 293 atoms): 109 to 356 s each on 16 vCPUs (AMD EPYC, Intel Xeon).", "r²SCAN+rVV10 single point with a search for lower states in our DFT code, 5 runs (291 to 293 atoms): 222 to 268 s each on 16 vCPUs (AMD EPYC, Intel Xeon).", "LC-ωPBE single point with a search for lower states in our DFT code, 5 runs (291 to 293 atoms): 73 to 80 s each on one H200.", "r²SCAN displacements of hydrogen in our DFT code, 3 runs (293 atoms): 561 to 1,313 s each on 16 vCPUs (AMD EPYC, Intel Xeon)."]}